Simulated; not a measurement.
{"formula": "LaPtSi", "space_group": "P2_13", "property": "optical response and colour of a metal", "method": {"name": "r²SCAN", "program": "dft", "known_error": "In our tests on 21 metals, its reflectance near 633 nm missed the measured one by 4 percentage points in the median, but by 19 to 28 in copper, TiN and AuAl₂, and in an earlier test by 38 in VN."}, "notes": ["The spectrum is that of independent particles, without local fields or spin–orbit coupling. The free electrons' damping isn't calculated, but taken as 0.1 eV. The transitions between bands are smeared by 0.1 eV, and their lifetimes, which would smooth peaks and dips, are left out.", "A reflectance is a flat surface's at normal incidence, and the colour is that of its mirror reflection in daylight. They and ε are means over polarisations. The film is free-standing and has that mean ε, and the sunlight is AM1.5G. The sphere is far smaller than the wavelength, and a value for a range is a mean over photon energy.", "r²SCAN misplaces the f levels of La, so the transitions from or to them are unreliable.", "The lowest plasmon is taken as the first energy at which ε₁ rises through zero with an ε₂ under 2, or under 5 if that zero is sharp. The strongest peak of energy loss can lie far higher. Over 8 eV ε₁ often grazes zero, so the plasmon can be many eV wide, and another zero could have counted. Its energy hasn't been tested against measurement."], "values": {"unscreened_plasma_energy_of_free_electrons_eV": 1.64, "lowest_plasmon_eV": 13.44, "interband_onset_eV": null, "reflectance_percent": {"450 nm": 49, "550 nm": 54, "633 nm": 55, "650 nm": 54}, "permittivity_at_633_nm": {"ε1": 7.1, "ε2": 27}, "interband_ε2": {"0.5 eV": 48, "0.75 eV": 29, "1 eV": 21, "1.25 eV": 19, "1.5 eV": 19, "2 eV": 26, "3 eV": 9.9, "5 eV": 7.1}, "colour_CIELAB": {"L*": 79, "a*": -2, "b*": 5, "C*": 5}, "sunlight_absorbed_by_an_opaque_piece_percent": 49, "daylight_through_a_10_nm_film_percent": 20, "absorption_of_a_small_sphere_in_water_um2_per_um3": {"400 to 700 nm": 16, "700 to 1350 nm": 4.4}, "mean_interband_ε2_from_800_to_2500_nm": 25}, "structure": {"cell": {"a": 6.456}, "sites": [["La", "4a", 0.1073, 0.1073, 0.1073], ["Pt", "4a", 0.4166, 0.4166, 0.4166], ["Si", "4a", 0.8265, 0.8265, 0.8265]], "relaxed_in": "r²SCAN", "starting_structure": "a calculated one from the Alexandria database"}, "ground_state": {"method": "r²SCAN", "program": "dft", "energy_above_hull_meV_per_atom": 0, "magnetic_order": "none"}, "notes_on_the_results": {"notes": ["The mean ε₁ first rises through zero at 0.16 eV, but with an ε₂ of 105 that is too damped to count as a plasmon. The lowest zero that is sharp, or has little loss, is the plasmon at 13.44 eV.", "Up to 8 eV, the mean ε₂ of the transitions between bands has local peaks of 27 at 2.0 eV and 13 at 3.8 eV. It is already over 1 at 0.3 eV, the lowest energy that is looked at, so no onset is given. A clear window, in which it stays under 1 just above the plasmon, is looked for only where the plasmon lies under 5 eV.", "Between 0.5 and 5 eV, a small sphere of it in water absorbs with its most prominent peak at 3.15 eV, where its cross-section for each volume is 31 μm² per μm³ and ε is 0.63 + 9.2i. By 5 eV that cross-section has risen further, to 66. The sphere's plasmon needs ε₁ near −3.5 and a small ε₂."]}, "run_times": {"this_property": ["r²SCAN single point with independent-particle optics (12 atoms, 250 k-points, 212 bands, k·p interpolation between the k-points): 92 s on 4 vCPUs (AMD EPYC)."]}}